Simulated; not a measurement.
{"material": "amorphous SiO₂/largely crystalline HfO₂ with an oxide layer of 75% Sr and 25% Ti", "family": "dipole layers between amorphous silica and largely crystalline hafnia", "design": {"dopant": "Ti", "codopant": "Sr", "share": 75}, "added_cations_1e14_per_cm2": {"Sr": 5.44, "Ti": 1.81}, "method": "Learned potentials made this structure. NEP89 quenched the two films, and PET-MAD relaxed them, and then, with every mass set to 25 u, melted the middle of the stack at 5000 K, held it at 3200 K for 4.5 ps, cooled it to 1400 K in 9 ps and then to 100 K, and relaxed it. r²SCAN at 500 eV (PAW, Γ point, dipole correction) then relaxed it for up to 12 steps, towards 0.12 eV/Å. Atoms tagged 0 stayed where the potentials put them, and those tagged 2 moved as one body. The undoped stacks' and crystalline oxides' values were calculated beforehand in the DFT code, with the same PAW files. A threshold shift is the vacuum step of a blank, which is the same stack with a layer of HfO₂, less this stack's.", "check_against_measurements": "This method missed its check: for six elements, differences between mean shifts were 0.32 V off, where 0.25 was allowed and predicting no change gives 0.44. That supports a large change's direction, and not its size. The other quantities are unchecked. Measured with Sr alone, in other stacks: the most negative of five caps of unknown dose (Kirsch et al., Applied Physics Letters, 2008), whose shifts were 0.25 to 0.6 V in size (Sivasubramani et al., VLSI Symposium 2007). Measured with Ti alone, in other stacks: about +0.25 V for 1 nm of its oxide (Maeng et al., Applied Physics Letters 96, 082905, 2010).", "limits": "There is no silicon channel, gate metal or fixed charge, and the layer was put at the interface by hand. The potentials have no explicit long-range electrostatics. PET-MAD's energies favour large dipoles more than r²SCAN's do, so it probably exaggerates differences between layers. The slab's free faces can set its gap. The melt's height is fixed by an assumed volume for each oxide, which the added thickness mostly repeats.", "note": "This is one small glass. Its step scatters from glass to glass by 0.6 to 1.2 V, depending on the layer, so only the mean of many is a prediction. A state's shares are as the DFT code divides it among the atoms, and another division would give other shares.", "zero_of_the_shifts": "The blank only adds HfO₂ to HfO₂, which should shift nothing, yet its vacuum step lies 0.26 ± 0.05 V from that of the stack with no layer, for an unknown cause. So the zero of these shifts is unsure by about that much, and those from the blank were mostly more negative than the measured ones.", "threshold_shift_of_all_cells_V": {"mean": -0.927, "standard_error": 0.08, "cells": 128, "mean_from_the_stack_with_no_layer": -0.662}, "r2SCAN": {"vacuum_step_hafnia_less_silica_eV": -0.067, "slab_gap_eV": 3.319, "highest_filled_state_shares": {"O": 0.94, "Si": 0.01, "Hf": 0.02, "Sr": 0.02, "Ti": 0.01}, "lowest_empty_state_shares": {"O": 0.2, "Si": 0.0, "Hf": 0.05, "Sr": 0.0, "Ti": 0.74}, "threshold_shift_V": -1.839, "largest_force_left_eV_per_angstrom": 0.469, "dopants": {"Sr": {"effective_coordination_number": 5.32, "oxygen_bond_angstrom": 2.545, "share_of_its_oxygens_on_Si": 0.6, "share_of_its_oxygens_on_Hf": 0.48}, "Ti": {"effective_coordination_number": 4.07, "oxygen_bond_angstrom": 1.846, "share_of_its_oxygens_on_Si": 0.22, "share_of_its_oxygens_on_Hf": 0.67}}, "Si_O_Si_bridges": 42, "oxygens_on_one_Si": 12, "O_O_bonds": 0}, "structure_from_the_learned_potentials": {"cell_angstrom": [10.5, 10.5, 29.0], "elements": "O O O O O Si O Si O O O O Si O Si O Si O Si O O O O Si O Si Si Si O Si O O O Si O Si Si O Si Si O O Si O O Si O Si O O O O O O O Si Si O O O O Si O O O O O O Si O O Si O Hf O O O O Hf Hf O O Hf O O Hf O O Hf O Hf O O O O O Hf O Hf O O O O O O O Hf O O O Hf Hf Hf O O Hf O Hf Hf O O O Hf Hf Hf O O O O O O Hf Hf Hf O O Hf O O O O O O Hf Sr O Ti Sr O O Sr Ti O Sr O O Sr O O O O Sr", "tags": "000101110101011001100000000101101110000000101101110011000101111110111101122221211211221121212222121122221221211221121212221111222112111211111212111111111111111111", "positions_angstrom": [[1.98, 3.914, 7.875], [7.871, 2.614, 7.992], [5.545, 5.747, 6.496], [4.772, 7.922, 10.257], [4.013, 0.08, 5.916], [2.431, 8.996, 13.827], [4.656, 4.854, 10.683], [0.585, 4.65, 11.67], [9.98, 6.447, 5.115], [5.633, 6.582, 16.438], [4.756, 4.007, 8.264], [5.429, 0.718, 11.529], [0.583, 4.335, 8.604], [6.813, 9.507, 10.046], [4.612, 7.964, 11.903], [0.914, 9.46, 8.854], [7.845, 2.907, 6.377], [8.437, 6.34, 16.343], [1.895, 0.156, 9.42], [8.814, 4.104, 5.856], [8.344, 1.584, 5.542], [6.611, 7.559, 8.174], [1.002, 4.284, 5.461], [5.262, 9.753, 6.532], [1.362, 9.98, 6.34], [8.335, 0.04, 6.064], [10.143, 5.045, 5.955], [10.314, 2.268, 10.276], [5.351, 8.254, 5.909], [8.319, 5.69, 11.093], [7.917, 0.054, 12.231], [2.798, 0.661, 8.168], [8.572, 7.227, 10.937], [6.576, 10.029, 11.59], [0.545, 3.002, 11.492], [9.176, 7.733, 5.753], [5.084, 4.227, 6.695], [10.095, 8.07, 7.05], [2.203, 3.553, 6.286], [0.196, 9.522, 7.405], [6.27, 3.27, 6.127], [4.989, 9.603, 8.119], [3.887, 1.168, 11.253], [9.394, 0.018, 7.319], [8.696, 2.221, 10.52], [4.852, 3.549, 9.781], [2.123, 1.965, 5.981], [5.358, 5.07, 12.141], [5.878, 8.826, 12.453], [6.34, 2.948, 10.099], [6.756, 10.362, 6.404], [8.835, 9.25, 5.135], [5.068, 3.915, 13.179], [3.247, 8.626, 12.431], [10.26, 2.956, 8.777], [2.582, 0.539, 6.569], [6.294, 7.138, 6.626], [2.727, 7.839, 14.924], [7.734, 7.048, 5.945], [6.976, 5.219, 11.937], [8.209, 4.752, 9.696], [6.967, 5.634, 16.422], [9.503, 4.985, 11.981], [1.504, 5.144, 12.844], [0.607, 0.883, 10.154], [10.331, 5.324, 7.557], [2.978, 10.471, 10.584], [0.842, 5.059, 10.048], [7.819, 3.192, 9.486], [3.834, 2.364, 10.154], [3.7, 4.014, 5.878], [5.794, 8.607, 9.16], [7.048, 7.553, 18.493], [1.775, 7.36, 22.358], [5.272, 0.677, 23.885], [0.024, 0.99, 22.059], [5.271, 3.484, 23.823], [1.757, 2.362, 20.261], [8.775, 2.11, 22.353], [5.125, 1.066, 18.668], [2.622, 2.728, 15.197], [1.772, 0.677, 23.88], [3.53, 3.794, 19.747], [3.609, 5.125, 18.181], [5.276, 8.737, 23.831], [5.275, 7.361, 22.362], [0.846, 9.081, 13.519], [1.801, 10.148, 20.129], [3.525, 10.026, 23.457], [1.766, 7.605, 20.133], [0.026, 10.028, 23.455], [3.463, 10.339, 18.123], [3.524, 0.991, 22.065], [8.775, 5.924, 23.883], [5.27, 5.923, 23.885], [7.028, 8.769, 21.88], [1.862, 1.065, 18.704], [0.024, 6.243, 22.063], [6.895, 9.119, 19.678], [5.171, 7.653, 20.204], [1.773, 5.924, 23.878], [3.524, 6.244, 22.063], [1.771, 3.484, 23.818], [7.024, 6.245, 22.07], [0.249, 2.366, 18.178], [3.518, 3.514, 21.868], [0.022, 4.773, 23.447], [5.515, 1.541, 15.066], [0.024, 8.764, 21.877], [6.499, 2.526, 18.045], [10.478, 3.751, 19.729], [3.52, 4.774, 23.449], [5.273, 2.109, 22.356], [1.742, 4.845, 19.843], [5.335, 4.898, 19.989], [7.026, 10.027, 23.461], [5.29, 2.382, 20.264], [1.773, 2.109, 22.349], [8.816, 6.373, 18.558], [1.777, 8.735, 23.826], [8.773, 3.485, 23.822], [0.019, 3.515, 21.864], [1.784, 6.167, 18.23], [5.212, 6.39, 18.562], [0.08, 8.898, 19.708], [8.973, 7.589, 20.218], [7.022, 3.518, 21.87], [7.024, 0.995, 22.071], [8.776, 8.736, 23.835], [3.539, 7.648, 18.153], [8.588, 2.636, 14.789], [7.022, 4.774, 23.454], [6.974, 3.694, 19.694], [3.467, 8.942, 19.774], [8.681, 4.862, 19.982], [8.779, 0.678, 23.882], [7.094, 2.37, 16.002], [3.473, 2.348, 18.329], [7.027, 5.123, 18.05], [0.055, 7.596, 18.09], [8.775, 2.31, 19.989], [3.533, 8.767, 21.875], [1.537, 5.712, 16.32], [8.775, 7.363, 22.363], [9.803, 9.143, 11.539], [4.716, 6.503, 12.619], [3.707, 1.631, 14.398], [0.228, 7.54, 15.49], [6.675, 4.301, 15.613], [8.474, 1.173, 17.003], [0.248, 3.528, 15.855], [9.27, 1.028, 18.504], [3.146, 10.325, 14.571], [4.598, 8.937, 16.211], [3.265, 1.679, 12.62], [8.715, 10.084, 19.629], [7.327, 2.541, 12.741], [10.371, 5.026, 18.152], [0.254, 10.353, 18.157], [5.153, 10.203, 20.182], [6.298, 10.118, 17.948], [3.268, 5.318, 14.568]]}, "structure_after_r2SCAN": {"cell_angstrom": [10.5, 10.5, 29.0], "elements": "O O O O O Si O Si O O O O Si O Si O Si O Si O O O O Si O Si Si Si O Si O O O Si O Si Si O Si Si O O Si O O Si O Si O O O O O O O Si Si O O O O Si O O O O O O Si O O Si O Hf O O O O Hf Hf O O Hf O O Hf O O Hf O Hf O O O O O Hf O Hf O O O O O O O Hf O O O Hf Hf Hf O O Hf O Hf Hf O O O Hf Hf Hf O O O O O O Hf Hf Hf O O Hf O O O O O O Hf Sr O Ti Sr O O Sr Ti O Sr O O Sr O O O O Sr", "tags": "000101110101011001100000000101101110000000101101110011000101111110111101122221211211221121212222121122221221211221121212221111222112111211111212111111111111111111", "positions_angstrom": [[1.98, 3.914, 7.875], [7.871, 2.614, 7.992], [5.545, 5.747, 6.496], [4.689, 7.822, 10.126], [4.013, 0.08, 5.916], [2.013, 8.102, 13.523], [4.782, 5.015, 10.586], [0.574, 4.612, 11.635], [9.98, 6.447, 5.115], [5.25, 5.201, 15.985], [4.756, 4.007, 8.264], [5.445, 0.903, 11.412], [0.583, 4.335, 8.604], [6.71, 9.475, 10.095], [4.388, 7.855, 11.741], [0.914, 9.46, 8.854], [7.845, 2.907, 6.377], [8.039, 4.847, 15.851], [1.916, 0.14, 9.432], [8.814, 4.104, 5.856], [8.344, 1.584, 5.542], [6.611, 7.559, 8.174], [1.002, 4.284, 5.461], [5.262, 9.753, 6.532], [1.362, 9.98, 6.34], [8.335, 0.04, 6.064], [10.143, 5.045, 5.955], [10.236, 2.205, 10.233], [5.351, 8.254, 5.909], [8.303, 5.668, 11.099], [7.678, -0.1, 12.377], [2.798, 0.661, 8.168], [8.304, 7.198, 10.773], [6.357, 10.051, 11.596], [0.27, 2.993, 11.512], [9.176, 7.733, 5.753], [5.084, 4.227, 6.695], [10.095, 8.07, 7.05], [2.203, 3.553, 6.286], [0.196, 9.522, 7.405], [6.27, 3.27, 6.127], [4.989, 9.603, 8.119], [3.861, 1.242, 11.302], [9.394, 0.018, 7.319], [8.625, 2.015, 10.434], [4.824, 3.615, 9.805], [2.123, 1.965, 5.981], [5.414, 5.112, 12.093], [5.332, 9.036, 12.361], [6.288, 2.949, 10.075], [6.756, 10.362, 6.404], [8.835, 9.25, 5.135], [5.038, 3.862, 12.958], [2.823, 8.067, 12.07], [10.26, 2.956, 8.777], [2.582, 0.539, 6.569], [6.294, 7.138, 6.626], [2.431, 6.92, 14.529], [7.734, 7.048, 5.945], [7.062, 5.106, 12.019], [8.303, 4.615, 9.8], [6.552, 4.194, 15.987], [9.605, 5.267, 12.044], [1.552, 4.895, 12.816], [0.662, 0.91, 10.157], [10.331, 5.324, 7.557], [3.028, 10.508, 10.584], [0.875, 5.018, 10.048], [7.779, 3.106, 9.507], [3.716, 2.543, 10.316], [3.7, 4.014, 5.878], [5.758, 8.572, 9.147], [6.685, 6.207, 18.012], [1.415, 6.028, 21.923], [4.912, -0.655, 23.451], [-0.336, -0.341, 21.624], [4.912, 2.152, 23.388], [1.389, 1.045, 19.824], [8.416, 0.778, 21.918], [4.808, -0.26, 18.243], [2.364, 1.713, 15.289], [1.412, -0.654, 23.446], [3.172, 2.487, 19.318], [3.228, 3.823, 17.743], [4.916, 7.406, 23.397], [4.916, 6.029, 21.927], [0.436, 8.146, 13.217], [1.464, 8.826, 19.695], [3.166, 8.694, 23.022], [1.407, 6.288, 19.681], [-0.334, 8.696, 23.02], [3.135, 9.035, 17.701], [3.164, -0.34, 21.63], [8.415, 4.593, 23.448], [4.91, 4.592, 23.45], [6.669, 7.437, 21.445], [1.513, -0.254, 18.286], [-0.336, 4.912, 21.628], [6.556, 7.743, 19.256], [4.834, 6.325, 19.769], [1.413, 4.592, 23.444], [3.164, 4.912, 21.628], [1.411, 2.153, 23.383], [6.664, 4.913, 21.635], [-0.14, 1.041, 17.766], [3.158, 2.182, 21.433], [-0.338, 3.442, 23.013], [5.069, 0.146, 15.164], [-0.336, 7.433, 21.442], [6.368, 1.117, 17.685], [10.125, 2.426, 19.319], [3.161, 3.442, 23.014], [4.913, 0.778, 21.921], [1.387, 3.533, 19.43], [4.974, 3.576, 19.556], [6.666, 8.695, 23.026], [4.965, 1.06, 19.82], [1.413, 0.777, 21.915], [8.454, 5.055, 18.08], [1.418, 7.404, 23.392], [8.413, 2.154, 23.387], [-0.34, 2.183, 21.43], [1.408, 4.925, 17.86], [4.848, 5.06, 18.134], [-0.3, 7.578, 19.287], [8.55, 6.287, 19.77], [6.663, 2.186, 21.435], [6.665, -0.337, 21.637], [8.416, 7.405, 23.4], [3.216, 6.352, 17.717], [8.385, 1.677, 14.699], [6.663, 3.443, 23.019], [6.643, 2.38, 19.302], [3.131, 7.637, 19.339], [8.326, 3.563, 19.528], [8.419, -0.654, 23.448], [6.871, 0.917, 15.707], [3.152, 1.024, 17.941], [6.625, 3.75, 17.614], [-0.36, 6.288, 17.691], [8.44, 0.992, 19.595], [3.173, 7.436, 21.441], [1.202, 4.585, 15.929], [8.416, 6.032, 21.928], [9.521, 9.038, 11.51], [4.901, 6.558, 12.603], [3.367, 0.596, 14.452], [-0.04, 6.136, 14.648], [6.132, 2.832, 15.234], [8.203, -0.408, 16.484], [-0.001, 2.362, 15.684], [8.892, -0.322, 18.073], [2.559, 9.459, 14.298], [4.341, 7.762, 15.797], [3.303, 1.444, 12.772], [8.35, 8.776, 19.221], [7.184, 2.495, 12.827], [10.049, 3.719, 17.74], [-0.112, 9.044, 17.789], [4.814, 8.882, 19.752], [5.977, 8.764, 17.545], [3.196, 4.248, 14.573]]}, "run_times": ["melt and quench of 2 cells with the learned potential PET-MAD, 64 runs (162 atoms): 2,042 to 5,028 s each on 4 vCPUs (AMD EPYC, Intel Xeon).", "r²SCAN relaxation, 128 runs (162 atoms): 118 to 1,230 s each on 16 vCPUs (AMD EPYC, Intel Xeon).", "HSE06 single point, 4 runs (162 atoms): 370 to 527 s each on 16 vCPUs (AMD EPYC)."]}